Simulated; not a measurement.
{"formula": "Y3Mg3Ir2Ga", "space_group": "P-62m", "property": "plasma frequency and Fermi velocity", "method": {"name": "r²SCAN", "program": "The DFT code and BoltzTraP2 26.3.1", "known_error": "In our tests on 28 metals, its plasma frequencies missed the measured ones by 13% in the median and were mostly too high, most of all in the magnets Fe and FeSn, at 1.7 and 2.6 times the measured."}, "notes": ["BoltzTraP2 interpolated the bands from 592 irreducible k-points. The sums over the Fermi surface are at 300 K, without spin–orbit coupling. The plasma frequency is Drude's, unscreened. All electrons are taken to have one mean free path λ, which isn't calculated. Correlations that make electrons heavier are left out."], "values": {"plasma_frequency_eV": 3.39, "rms_fermi_velocity_1e5_m_per_s": 4.47, "resistivity_times_mean_free_path_1e-16_ohm_m2": 20.2, "lowest_plasma_frequency_eV": 2.67, "highest_plasma_frequency_eV": 4.5, "resistivity_times_mean_free_path_along_best_axis_1e-16_ohm_m2": 11.4, "resistivity_times_mean_free_path_along_worst_axis_1e-16_ohm_m2": 33.1}, "structure": {"cell": {"a": 7.267, "c": 4.139}, "sites": [["Y", "3f", 0.4209, 0, 0], ["Mg", "3g", 0.7513, 0, 0.5], ["Ir", "2d", "1/3", "2/3", 0.5], ["Ga", "1a", 0, 0, 0]], "relaxed_in": "r²SCAN", "starting_structure": "a calculated one from the Open Quantum Materials Database"}, "ground_state": {"method": "r²SCAN", "program": "dft", "energy_above_hull_meV_per_atom": 59, "magnetic_order": "none"}, "notes_on_the_results": {"notes": ["The plasma frequency is 2.67 eV in the ab plane and 4.50 along c, with a root mean square of 3.39. On their own k-mesh, these sums have 0.46 states per eV and atom at the Fermi level.", "The resistivity times λ is 33.1 × 10⁻¹⁶ Ω m² in the ab plane and 11.4 along c, with a harmonic mean of 20.2."]}, "run_times": {"this_property": ["r²SCAN single point with band energies (9 atoms, 360 k-points, bands at 48 k-points): 28 s on 4 vCPUs (Intel Xeon).", "r²SCAN single point with band energies, 6 runs (9 atoms, 360 k-points): from 13 s (bands at 108 k-points) to 24 s (bands at 592 k-points) on 16 vCPUs (AMD EPYC), summing to 1.7 min.", "BoltzTraP2, band interpolation and Boltzmann transport, 4 runs (9 atoms, 6 bands): from 4 s (48 irreducible k-points) to 9 s (592 irreducible k-points) on 4 vCPUs (Intel Xeon), summing to 24 s.", "Together these used 31 vCPU-minutes."]}}